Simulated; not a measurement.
{"series": "Loss of I from SbIₙ as a radical, in the gas", "what_changes": "the number of ligands, n", "about": "These values are gathered from the members' own records, and the series may have further members that aren't given here. A pair of members is compared in the methods that have both. The methods disagree on it if two put it in opposite orders, each by more than any stated margin, and it's otherwise too close to tell if one is within that margin. Signs are counted likewise. A percentage is null where the mean size is within the margin. Agreement between methods doesn't show that they're right.", "quantities": [{"quantity": "the reaction's enthalpy at 298 K, in kJ/mol", "methods_and_checks": ["Single points, in Gaussian bases, on PBE0-D3(BJ) structures, with shared vibrational and spin–orbit terms. CCSD(T) is in a triple-zeta basis, with MP2's correction to quadruple zeta. A member may never have been made. The check that follows covers only the members that are marked as within it. On 36 measured main-group bond enthalpies (nearly all to H, halogens or alkyls, and none of them to Ga or In), ωB97M-V is off by a mean of 10 kJ/mol (3.1%), and passes the marks that were set beforehand."], "members": [{"member": "SbI3", "note": "It's within the check.", "ωB97M-V": 183.3, "PBE0-D3(BJ)": 202.4, "r²SCAN-D4": 196.9, "ωB97M(2)": 199.9, "CCSD(T)": 195.3}, {"member": "SbI2", "note": "It's within the check.", "ωB97M-V": 186.1, "PBE0-D3(BJ)": 205.6, "r²SCAN-D4": 201.9, "ωB97M(2)": 198.6, "CCSD(T)": 192.0}, {"member": "SbI", "note": "It's within the check.", "ωB97M-V": 192.7, "PBE0-D3(BJ)": 211.5, "r²SCAN-D4": 211.3, "ωB97M(2)": 199.4, "CCSD(T)": 190.1}], "agreement": {"margin": 4.0, "all methods": {"on_each_member's_sign": {"agree": 3, "disagree": 0}, "on_each_pair's_order": {"agree": 0, "disagree": 1, "too_close_to_tell": 2}}, "PBE0-D3(BJ) against ωB97M-V": {"on_each_member's_sign": {"agree": 3, "disagree": 0}, "on_each_pair's_order": {"agree": 2, "disagree": 0, "too_close_to_tell": 1}, "mean_difference": 19.1, "mean_absolute_difference_as_percent_of_the_mean_size": 10.2, "mean_absolute_difference_in_changes_between_members_as_percent_of_their_mean_size": 7.4}, "r²SCAN-D4 against ωB97M-V": {"on_each_member's_sign": {"agree": 3, "disagree": 0}, "on_each_pair's_order": {"agree": 2, "disagree": 0, "too_close_to_tell": 1}, "mean_difference": 16.0, "mean_absolute_difference_as_percent_of_the_mean_size": 8.5, "mean_absolute_difference_in_changes_between_members_as_percent_of_their_mean_size": 53.2}, "ωB97M(2) against ωB97M-V": {"on_each_member's_sign": {"agree": 3, "disagree": 0}, "on_each_pair's_order": {"agree": 0, "disagree": 0, "too_close_to_tell": 3}, "mean_difference": 11.9, "mean_absolute_difference_as_percent_of_the_mean_size": 6.4, "mean_absolute_difference_in_changes_between_members_as_percent_of_their_mean_size": 105.3}, "CCSD(T) against ωB97M-V": {"on_each_member's_sign": {"agree": 3, "disagree": 0}, "on_each_pair's_order": {"agree": 0, "disagree": 1, "too_close_to_tell": 2}, "mean_difference": 5.1, "mean_absolute_difference_as_percent_of_the_mean_size": 3.6, "mean_absolute_difference_in_changes_between_members_as_percent_of_their_mean_size": 155.3}}}, {"quantity": "the length of the bond that breaks, in Å", "methods_and_checks": ["Relaxed in PBE0-D3(BJ), in the DFT code. On 33 measured gas-phase bond lengths, PBE0-D3(BJ) is off by a mean of 0.009 Å (0.5%), and passes the marks that were set beforehand."], "members": [{"member": "SbI3", "PBE0-D3(BJ)": 2.716}, {"member": "SbI2", "PBE0-D3(BJ)": 2.699}, {"member": "SbI", "PBE0-D3(BJ)": 2.682}]}]}